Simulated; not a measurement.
{"formula": "MnBC5O5Cl2", "space_group": "Fdd2", "property": "Bader charges", "method": {"name": "r²SCAN+U+rVV10 (U = 1.7 eV on Mn), with Bader's analysis of the density", "program": "our DFT code", "known_error": "In our tests on over 100 crystals, our DFT code's and VASP's mean charges of an element differed by 0.01 e in the median, and by about 0.3 e at most, in perchlorates, where our DFT code's match a calculation with all the electrons."}, "notes": ["A Bader charge is not an oxidation state: in a salt it's usually smaller, and in an alloy it also counts how the atoms share the space.", "Our own script averages the atoms' charges, and gives any maximum of the density on a bond between two like atoms of a non-metal or metalloid to those atoms.", "The remaining notes are on the crystal's structure and ground state.", "In our tests on oxides, the gap in r²SCAN with a U missed measured ones by 0.5 eV on average, and was about as often too wide as too narrow."], "structure": {"cell": {"a": 6.55, "b": 23.412, "c": 11.868}, "sites": [["Mn", "8a", 0, 0, 0], ["B", "8a", 0, 0, 0.1766], ["C", "8a", 0, 0, 0.8453], ["C", "16b", 0.0016, 0.2152, 0.2702], ["C", "16b", 0.1231, 0.071, 0.0064], ["O", "8a", 0, 0, 0.7492], ["O", "16b", 0.0549, 0.3652, 0.2621], ["O", "16b", 0.1004, 0.0572, 0.538], ["Cl", "16b", 0.0208, 0.4371, 0.7594]], "relaxed_in": "r²SCAN+U+rVV10 (U = 1.7 eV on Mn)", "starting_structure": "a measured one from the Crystallography Open Database"}, "values": {"mean_charges_e": {"Mn": 0.96, "B": 1.27, "C": 1.03, "O": -1.18, "Cl": -0.72}, "mean_basin_volumes_Å3": {"Mn": 8.4, "B": 6.5, "C": 9.9, "O": 19.4, "Cl": 32.6}}, "ground_state": {"method": "r²SCAN+U+rVV10", "program": "our DFT code", "energy_above_hull_meV_per_atom": 664, "magnetic_order": "none"}, "notes_on_the_results": {"notes": ["The remaining notes are on the crystal's structure and ground state.", "Its volume ends 6% smaller than in the measured structure from which it began. The calculation leaves out thermal and zero-point expansion."]}, "run_times": {"this_property": ["Our DFT code, r²SCAN+U+rVV10 single point with Bader charges (28 atoms, 96 k-points): 81 s on 16 vCPUs (Intel Xeon)."]}}